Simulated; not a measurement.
{"formula": "C10H22O2", "space_group": "P2_1/c", "property": "spin–orbit splittings at the band edges", "method": {"name": "r²SCAN with spin–orbit coupling", "program": "dft", "known_error": "In our tests on 11 semiconductors with no atom heavier than tellurium, r²SCAN's split-off energies were typically 5% under the measured ones (in Carrier and Wei, arXiv:cond-mat/0403409), while its gaps are usually too narrow, and its spin splittings have had only one test against measurement (Sakano et al., arXiv:1205.3005)."}, "notes": ["The bands, and so the gap, were made self-consistent with spin–orbit coupling, with no atom moved.", "The crystal has an inversion, which with time reversal keeps every level twofold, so no band's spins are split.", "Coordinates of k are in the reciprocal axes of the conventional cell.", "The remaining notes are on the crystal's structure and ground state.", "In a crystal of molecules, the gap in r²SCAN+rVV10 was typically 35 to 45% narrower than by G₀W₀ in our tests."], "values": {"r²SCAN_gap_without_the_coupling_eV": 6.33, "r²SCAN_gap_with_the_coupling_eV": 6.33, "valence_top_at": "zone-boundary point k = (0.5, 0, 0)", "conduction_bottom_at": "near k = (0.13, 0, 0.17)", "valence_spin_splitting_meV": 0, "valence_spin_splitting_coefficient_α_eV_Å": 0, "conduction_spin_splitting_meV": 0, "conduction_spin_splitting_coefficient_α_eV_Å": 0}, "structure": {"cell": {"a": 4.669, "b": 5.028, "c": 20.583, "beta": 94.04}, "sites": [["C", "4e", 0.0498, 0.1343, 0.0135], ["C", "4e", 0.2682, 0.1133, 0.0718], ["C", "4e", 0.3105, 0.1294, 0.3188], ["C", "4e", 0.3693, 0.1174, 0.5982], ["C", "4e", 0.4089, 0.6398, 0.8442], ["H", "4e", 0.0258, 0.2697, 0.2525], ["H", "4e", 0.1365, 0.749, 0.4728], ["H", "4e", 0.1424, 0.25, 0.9749], ["H", "4e", 0.1764, -0.0002, 0.1109], ["H", "4e", 0.2185, 0.2445, 0.3577], ["H", "4e", 0.1845, 0.0034, 0.613], ["H", "4e", 0.222, 0.7477, 0.3584], ["H", "4e", 0.4539, 0.5021, 0.558], ["H", "4e", 0.4944, 0.2427, 0.3029], ["H", "4e", 0.4584, 0.0024, 0.559], ["H", "4e", 0.5007, 0.748, 0.3051], ["O", "4e", 0.1003, 0.0939, 0.2657]], "relaxed_in": "r²SCAN+rVV10", "starting_structure": "a measured one from the Crystallography Open Database"}, "ground_state": {"method": "r²SCAN+rVV10", "program": "dft", "energy_above_hull_meV_per_atom": 69, "magnetic_order": "none"}, "notes_on_the_results": {"notes": ["Without the coupling, neither edge is a threefold level that lies clear of the other bands, so no split-off energy is given.", "The remaining notes are on the crystal's structure and ground state.", "Its volume ends 10% smaller than in the measured structure from which it began. The calculation leaves out thermal and zero-point expansion."]}, "run_times": {"this_property": ["r²SCAN single point, 2 runs (68 atoms): 5 s (24 k-points) and 11 s (84 k-points) on 16 vCPUs (AMD EPYC).", "r²SCAN single point with band energies, 2 runs (68 atoms, 24 k-points): 5 s (bands at 25 k-points) and 15 s (bands at 68 k-points) on 16 vCPUs (AMD EPYC).", "r²SCAN+SOC single point with band energies (68 atoms, 24 k-points, with a search for the band edges over many further k-points): 19 s on 16 vCPUs (Intel Xeon).", "Together these used 15 vCPU-minutes."]}}